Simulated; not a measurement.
{"subject": "Diffusion of Se along the coincidence interface of Cu(111) with Ru(0001)", "series": ["Solutes and the host's own atoms diffusing along the coincidence interface of Cu(111) with Ru(0001), in which the moving element changes", "Diffusion of Se along interfaces of Cu (fcc), in which the liner or cap changes"], "method": "Plane-wave PAW r²SCAN, at a cutoff of 450 eV, with no spin–orbit coupling, zero-point energy, tunnelling or entropy. The periodic cell has 417 sites and one defect, 15.8 Å from its images. Its size is fixed, as are the atoms at its second interface, 14.7 Å away through the Cu and 8.7 Å on the other side. The perfect crystal's cell has 108 sites, and meshes that are about as dense. A learned potential proposed the defect's forms and the hops between them, some of several atoms at once, from 4.5 Å into the Cu, where heights are negative, to 1.0 Å beyond the interface. The guest wasn't tried on the sites of the Ru or inside that, where it may lie lower. An optimiser of ours then relaxed on r²SCAN's forces the forms that might be lowest, and the forms and saddles of the lowest routes, aiming at 0.03 eV/Å, on 2 k-points and with a Gaussian smearing of 0.25 eV. Those runs had no spin. It passed by those of the host's hops that the potential, corrected by the case's DFT results, put about 0.3 eV or more under their route's top. For some lesser hop it found only a path that stays under the route's top, and no saddle. Hops in which atoms pass from site to site in a ring round the cell were left out. Each relaxed hop was traced from end to end, in steps that move no atom by more than about 1 Å, so a short one may have no points but its ends and its top. No frequencies were calculated. Each energy is a single point on 12 k-points, with a search for lower electronic states, extrapolated from a smearing of 0.15 eV. There the program solves a few k-points and interpolates to the rest, and the search's trials take a coarser mesh. The other methods are such single points on r²SCAN's deciding structures, on 12 k-points, scaled to their own volume of Cu: PBEsol (360 eV, lengths × 0.9964) and RPBE (360 eV, lengths × 1.0269). Lengths, charges and moments are r²SCAN's. A route is a chain of hops that carries Se on without end, at least partly along the named direction, and its migration barrier is its highest point over that defect's lowest form. A guest and its vacancy or extra atom travel together, within about half the cell's width, so routes on which they part are left out. Each activation energy counts from the lowest state in its own cell, so where the interface binds the mover it can have a higher one than the crystal and still carry more. An activation energy adds the cost of forming that defect from the lowest state of Se in the same cell, with the host's atoms taken from or given to the perfect crystal.", "known_errors": "In random cases without a gap, a second search, twice as hard and on another potential, changed the easiest direction's value by 0.03 eV on average (2% of the mean value), and by over 0.1 eV in 4 of 32, and the other direction's by 0.02 eV on average (1% of the mean value), and by over 0.1 eV in 3 of 32. In tests, mostly of metals' grain boundaries, a new search in a cell of about twice the area changed the easiest direction's value by 0.15 eV on average (8% of the mean value), and by over 0.1 eV in 7 of 12, and the other direction's by 0.13 eV on average (6% of the mean value), and by over 0.1 eV in 3 of 11. One ordered boundary or interface at 0 K isn't a real one, which is more disordered and has many routes.", "lab_check": "This sort missed its lab check, of activation energies along wires' interfaces. Differences between liners or caps were off by 0.39 eV, or 128% of their measured size. Real liners and caps are often amorphous, and ours are crystals.", "clean_interface": {"method": "r²SCAN", "surface_cells_of_wire_and_partner": [13, 12], "angle_between_their_shortest_lattice_vectors_deg": 16.1, "wire_strain_percent": 0, "partner_principal_strains_percent": [-2.7, -2.7], "wire_thickness_A": 14.7, "partner_thickness_A": 8.7, "wire_atoms_in_a_full_layer": 13, "wire_atoms_added_at_the_interface": 0, "wires_outer_layers": [{"atoms": 13, "spacing_from_the_partners_first_layer_A": 2.29}], "pairs_across_the_interface": {"Cu-Ru": {"shortest_A": 2.47, "within_3.34_A": {"pairs_per_nm2": 58.4, "mean_A": 2.85}}}, "work_of_separation_J_m2": 3.27, "work_of_parting_one_layer_within_the_wire_J_m2": 3.22, "found_by": "learned potentials' searches over translations and the number of the wire's atoms, with the lowest forms relaxed in r²SCAN. The orientation and termination were chosen, and the interface was kept sharp."}, "doubts": ["This cell has three times the area of our usual one for this interface, in which a defect can join its own image, so other movers' values in that one aren't strictly comparable."], "in_the_perfect_crystal": [{"defect": "Se on a site", "searched": {"PET-MAD": {"starts": 5, "forms": 1}, "r²SCAN": {"forms": 1}}, "forms": [{"form": "A", "Se": {"neighbours_A": {"Cu": [2.59, 2.59, 2.59, 2.59, 2.59, 2.59, 2.59, 2.59, 2.59, 2.6, 2.6, 2.6]}, "next_atom_beyond_those_A": 3.6, "Voronoi_volume_A3": 12.3, "from_the_nearest_Cu_site_A": 0.0, "Bader_charge_e": -0.54}, "over_the_lowest_form_eV": {"r²SCAN": 0.0}}], "lowest_form_over_the_lowest_state_of_Se_here_eV": {"r²SCAN": 0.0, "PBEsol": 0.0, "RPBE": 0.0}}, {"defect": "Se in place of Cu, with one Cu vacancy", "searched": {"PET-MAD": {"starts": 20, "forms": 5, "paths": 9}, "r²SCAN": {"forms": 1, "paths": 2, "further_tops_looked_at": 1}}, "forms": [{"form": "A", "Se": {"neighbours_A": {"Cu": [2.5, 2.5, 2.51, 2.51, 2.58, 2.6, 2.68, 2.68, 2.69, 2.69, 2.73]}, "next_atom_beyond_those_A": 3.45, "Voronoi_volume_A3": 13.5, "from_the_nearest_Cu_site_A": 0.19, "Bader_charge_e": -0.53}, "emptiest_Cu_site_before_it_was_emptied": {"neighbours_A": {"Cu": [2.53, 2.53, 2.53, 2.53, 2.53, 2.53, 2.53, 2.53, 2.53, 2.53, 2.53, 2.53]}, "next_atom_beyond_those_A": 3.58, "Voronoi_volume_A3": 11.4}, "nearest_atom_to_that_site_now_A": 2.33, "Se_to_that_A": 2.33, "over_the_lowest_form_eV": {"r²SCAN": 0.0}}], "lowest_form_over_the_lowest_state_of_Se_here_eV": {"r²SCAN": 0.7, "PBEsol": 0.83, "RPBE": 0.62}, "main_hops": [{"hop": 1, "between_forms": ["A", "A"], "atoms_that_move_A": [["Se", 2.14]], "Se_at_the_top": {"neighbours_A": {"Cu": [2.36, 2.36, 2.36, 2.36, 2.79, 2.79, 2.8, 2.81]}, "next_atom_beyond_those_A": 3.35, "Voronoi_volume_A3": 15.1, "Bader_charge_e": -0.49}, "top_over_its_two_ends_eV": {"r²SCAN": [0.35, 0.35]}, "top_over_the_lowest_form_eV": {"r²SCAN": 0.35}}, {"hop": 2, "between_forms": ["A", "A"], "atoms_that_move_A": [["Cu", 2.59]], "Cu_at_the_top": {"neighbours_A": {"Cu": [2.29, 2.36, 2.37, 2.65, 2.65, 2.87, 2.88], "Se": [2.34]}, "next_atom_beyond_those_A": 3.24, "Voronoi_volume_A3": 14.6, "Bader_charge_e": 0.15}, "top_over_its_two_ends_eV": {"r²SCAN": [0.88, 0.88]}, "top_over_the_lowest_form_eV": {"r²SCAN": 0.88}}], "lowest_route_in_any_direction": {"hops_in_a_repeat": 4, "repeat_A": 2.53, "highest_hop": 2, "migration_barrier_eV": {"r²SCAN": 0.88, "PBEsol": 0.9, "RPBE": 0.76}}}, {"defect": "Se as an interstitial, or on a site beside an interstitial Cu atom", "not_calculated": "The learned potential put this defect's forms, and any routes that it found, over 1 eV above another's."}], "at_the_interface": [{"defect": "Se on a site", "searched": {"PET-MAD": {"starts": 26, "forms": 10}, "r²SCAN": {"forms": 3}}, "forms": [{"form": "A", "Se": {"height_A": -1.22, "neighbours_A": {"Ru": [2.45], "Cu": [2.48, 2.51, 2.53, 2.55, 2.59, 2.63, 2.63, 2.73, 2.75]}, "next_atom_beyond_those_A": 3.21, "Voronoi_volume_A3": 13.1, "from_the_nearest_Cu_site_A": 0.05, "Bader_charge_e": -0.46}, "over_the_lowest_form_eV": {"r²SCAN": 0.0}}, {"form": "B", "Se": {"height_A": -1.04, "neighbours_A": {"Cu": [2.42, 2.53, 2.54, 2.57, 2.57, 2.7, 2.8, 2.82, 2.88], "Ru": [2.44, 2.79, 2.96]}, "next_atom_beyond_those_A": 3.47, "Voronoi_volume_A3": 13.1, "from_the_nearest_Cu_site_A": 0.15, "Bader_charge_e": -0.46}, "over_the_lowest_form_eV": {"r²SCAN": 0.08}}, {"form": "C", "Se": {"height_A": -0.93, "neighbours_A": {"Cu": [2.44, 2.59, 2.6, 2.69, 2.69, 2.72, 2.74, 2.78, 2.85], "Ru": [2.47, 2.61, 2.75]}, "next_atom_beyond_those_A": 3.53, "Voronoi_volume_A3": 13.2, "from_the_nearest_Cu_site_A": 0.2, "Bader_charge_e": -0.45}, "over_the_lowest_form_eV": {"r²SCAN": 0.1}}], "lowest_form_over_the_lowest_state_of_Se_here_eV": {"r²SCAN": 0.0, "PBEsol": 0.0, "RPBE": 0.0}}, {"defect": "Se in place of Cu, with one Cu vacancy", "searched": {"PET-MAD": {"starts": 280, "forms": 237, "paths": 195}, "r²SCAN": {"forms": 13, "paths": 10, "further_tops_looked_at": 3}}, "forms": [{"form": "A", "Se": {"height_A": -0.95, "neighbours_A": {"Cu": [2.39, 2.43, 2.45], "Ru": [2.45, 2.45]}, "next_atom_beyond_those_A": 2.88, "Voronoi_volume_A3": 15.5, "from_the_nearest_Cu_site_A": 1.02, "Bader_charge_e": -0.4}, "emptiest_Cu_site_before_it_was_emptied": {"height_A": -1.24, "neighbours_A": {"Cu": [2.44, 2.46, 2.49, 2.51, 2.51, 2.51, 2.53, 2.59, 2.6], "Ru": [2.47]}, "next_atom_beyond_those_A": 3.17, "Voronoi_volume_A3": 12.2}, "nearest_atom_to_that_site_now_A": 1.56, "Se_to_that_A": 1.56, "over_the_lowest_form_eV": {"r²SCAN": 0.0}}, {"form": "B", "Se": {"height_A": -0.88, "neighbours_A": {"Cu": [2.35, 2.51, 2.52, 2.94], "Ru": [2.45, 2.45, 2.69]}, "next_atom_beyond_those_A": 3.02, "Voronoi_volume_A3": 15.4, "from_the_nearest_Cu_site_A": 0.96, "Bader_charge_e": -0.4}, "emptiest_Cu_site_before_it_was_emptied": {"height_A": -1.15, "neighbours_A": {"Cu": [2.44, 2.46, 2.47, 2.48, 2.52, 2.6, 2.6, 2.61, 2.63], "Ru": [2.51, 2.84, 3.04]}, "next_atom_beyond_those_A": 3.45, "Voronoi_volume_A3": 12.2}, "nearest_atom_to_that_site_now_A": 1.59, "Se_to_that_A": 1.59, "over_the_lowest_form_eV": {"r²SCAN": 0.03}}, {"form": "C", "Se": {"height_A": -0.82, "neighbours_A": {"Cu": [2.43, 2.46, 2.5], "Ru": [2.44, 2.5, 2.51]}, "next_atom_beyond_those_A": 3.08, "Voronoi_volume_A3": 15.5, "from_the_nearest_Cu_site_A": 1.08, "Bader_charge_e": -0.39}, "emptiest_Cu_site_before_it_was_emptied": {"height_A": -1.08, "neighbours_A": {"Cu": [2.47, 2.47, 2.47, 2.55, 2.55, 2.55, 2.6, 2.6, 2.6], "Ru": [2.68, 2.68, 2.68]}, "next_atom_beyond_those_A": 3.63, "Voronoi_volume_A3": 12.0}, "nearest_atom_to_that_site_now_A": 1.56, "Se_to_that_A": 1.56, "over_the_lowest_form_eV": {"r²SCAN": 0.43}}, {"form": "D", "Se": {"height_A": -1.11, "neighbours_A": {"Cu": [2.42, 2.49, 2.51, 2.62, 2.63, 2.64, 2.73, 2.77], "Ru": [2.45, 2.84]}, "next_atom_beyond_those_A": 3.19, "Voronoi_volume_A3": 13.9, "from_the_nearest_Cu_site_A": 0.17, "Bader_charge_e": -0.47}, "emptiest_Cu_site_before_it_was_emptied": {"height_A": -1.12, "neighbours_A": {"Cu": [2.41, 2.44, 2.5, 2.53, 2.55, 2.57, 2.59, 2.6, 2.63], "Ru": [2.56, 2.68]}, "next_atom_beyond_those_A": 3.18, "Voronoi_volume_A3": 12.2}, "nearest_atom_to_that_site_now_A": 2.29, "Se_to_that_A": 2.47, "over_the_lowest_form_eV": {"r²SCAN": 0.77}}, {"form": "E", "Se": {"height_A": -1.05, "neighbours_A": {"Cu": [2.42, 2.51, 2.6, 2.6, 2.61, 2.65, 2.78, 2.81, 2.87], "Ru": [2.45, 2.72]}, "next_atom_beyond_those_A": 3.11, "Voronoi_volume_A3": 13.2, "from_the_nearest_Cu_site_A": 0.18, "Bader_charge_e": -0.46}, "emptiest_Cu_site_before_it_was_emptied": {"height_A": -1.15, "neighbours_A": {"Cu": [2.44, 2.46, 2.47, 2.48, 2.52, 2.6, 2.6, 2.61, 2.63], "Ru": [2.51, 2.84, 3.04]}, "next_atom_beyond_those_A": 3.45, "Voronoi_volume_A3": 12.2}, "nearest_atom_to_that_site_now_A": 2.19, "Se_to_that_A": 4.14, "over_the_lowest_form_eV": {"r²SCAN": 0.93}}, {"form": "F", "Se": {"height_A": -0.97, "neighbours_A": {"Cu": [2.42, 2.51, 2.57, 2.59, 2.61, 2.76, 2.88, 2.9, 2.92], "Ru": [2.44, 2.7, 2.82]}, "next_atom_beyond_those_A": 3.51, "Voronoi_volume_A3": 13.2, "from_the_nearest_Cu_site_A": 0.3, "Bader_charge_e": -0.45}, "emptiest_Cu_site_before_it_was_emptied": {"height_A": -1.15, "neighbours_A": {"Cu": [2.44, 2.46, 2.47, 2.48, 2.52, 2.6, 2.6, 2.61, 2.63], "Ru": [2.51, 2.84, 3.04]}, "next_atom_beyond_those_A": 3.45, "Voronoi_volume_A3": 12.2}, "nearest_atom_to_that_site_now_A": 2.24, "Se_to_that_A": 4.22, "over_the_lowest_form_eV": {"r²SCAN": 0.98}}], "lowest_form_over_the_lowest_state_of_Se_here_eV": {"r²SCAN": 0.17, "PBEsol": 0.32, "RPBE": 0.19}, "main_hops": [{"hop": 1, "between_forms": ["one that isn't listed", "one that isn't listed"], "atoms_that_move_A": [["Cu", 2.35], ["Se", 0.92]], "Se_at_the_top": {"height_A": -0.98, "neighbours_A": {"Cu": [2.41, 2.47, 2.5, 2.55, 2.57, 2.67, 2.83, 2.91], "Ru": [2.49, 2.62, 2.94]}, "next_atom_beyond_those_A": 3.38, "Voronoi_volume_A3": 13.1, "Bader_charge_e": -0.48}, "top_over_the_lowest_form_eV": {"r²SCAN": 1.19}}, {"hop": 2, "between_forms": ["C", "F"], "atoms_that_move_A": [["Cu", 2.06], ["Se", 1.18]], "Se_at_the_top": {"height_A": -1.02, "neighbours_A": {"Cu": [2.39, 2.49, 2.53, 2.7, 2.75, 2.81, 2.86, 2.96, 2.99], "Ru": [2.45, 2.62]}, "next_atom_beyond_those_A": 3.17, "Voronoi_volume_A3": 13.8, "Bader_charge_e": -0.44}, "top_over_its_two_ends_eV": {"r²SCAN": [0.8, 0.24]}, "top_over_the_lowest_form_eV": {"r²SCAN": 1.22}}, {"hop": 3, "between_forms": ["D", "E"], "atoms_that_move_A": [["Cu", 2.04]], "Cu_at_the_top": {"height_A": -1.03, "neighbours_A": {"Cu": [2.34, 2.38, 2.44, 2.81, 2.91], "Ru": [2.48, 2.67]}, "next_atom_beyond_those_A": 3.03, "Voronoi_volume_A3": 15.0, "Bader_charge_e": 0.08}, "top_over_its_two_ends_eV": {"r²SCAN": [0.46, 0.3]}, "top_over_the_lowest_form_eV": {"r²SCAN": 1.23}}, {"hop": 4, "between_forms": ["one that isn't listed", "one that isn't listed"], "atoms_that_move_A": [["Cu", 2.68]], "Cu_at_the_top": {"height_A": -1.09, "neighbours_A": {"Cu": [2.3, 2.42, 2.72, 2.73, 2.99], "Se": [2.38], "Ru": [2.58, 2.77, 2.78]}, "next_atom_beyond_those_A": 3.33, "Voronoi_volume_A3": 15.0, "Bader_charge_e": 0.14}, "top_over_the_lowest_form_eV": {"r²SCAN": 1.27}}], "lowest_route_along_[-101]": {"hops_in_a_repeat": 16, "repeat_A": {"[-101]": 6.32, "[1-21]": 6.57}, "highest_hop": 4, "migration_barrier_eV": {"r²SCAN": 1.27, "PBEsol": 1.25, "RPBE": 1.08}}, "lowest_route_along_[1-21]": {"hops_in_a_repeat": 16, "repeat_A": {"[-101]": 6.32, "[1-21]": 6.57}, "highest_hop": 4, "migration_barrier_eV": {"r²SCAN": 1.27, "PBEsol": 1.25, "RPBE": 1.08}}}, {"defect": "Se as an interstitial, or on a site beside an interstitial Cu atom", "searched": {"PET-MAD": {"starts": 184, "forms": 64, "paths": 386}, "r²SCAN": {"forms": 11, "paths": 8, "further_tops_looked_at": 23}}, "forms": [{"form": "A", "Se": {"height_A": -0.73, "neighbours_A": {"Cu": [2.24, 2.24, 2.24, 2.52], "Ru": [2.48, 2.48, 2.49]}, "next_atom_beyond_those_A": 3.02, "Voronoi_volume_A3": 12.2, "from_the_nearest_Cu_site_A": 1.53, "Bader_charge_e": -0.42}, "over_the_lowest_form_eV": {"r²SCAN": 0.0}}, {"form": "B", "Se": {"height_A": -0.91, "neighbours_A": {"Cu": [2.22, 2.23, 2.32, 2.42, 2.48], "Ru": [2.45, 2.5]}, "next_atom_beyond_those_A": 3.02, "Voronoi_volume_A3": 11.8, "from_the_nearest_Cu_site_A": 1.2, "Bader_charge_e": -0.43}, "host_atoms_well_off_their_sites": 2, "over_the_lowest_form_eV": {"r²SCAN": 0.69}}, {"form": "C", "Se": {"height_A": -0.97, "neighbours_A": {"Cu": [2.26, 2.39, 2.39, 2.44, 2.55, 2.75], "Ru": [2.48, 2.56]}, "next_atom_beyond_those_A": 2.92, "Voronoi_volume_A3": 12.3, "from_the_nearest_Cu_site_A": 0.48, "Bader_charge_e": -0.47}, "Cu_atom_farthest_off_a_site": {"height_A": -1.02, "neighbours_A": {"Cu": [2.21, 2.21, 2.22]}, "next_atom_beyond_those_A": 2.56, "Voronoi_volume_A3": 11.2, "from_the_nearest_Cu_site_A": 1.24}, "Se_to_that_A": 4.32, "host_atoms_well_off_their_sites": 3, "over_the_lowest_form_eV": {"r²SCAN": 0.87}}], "lowest_form_over_the_lowest_state_of_Se_here_eV": {"r²SCAN": 1.33, "PBEsol": 1.42, "RPBE": 0.99}, "main_hops": [{"hop": 1, "between_forms": ["C", "B"], "atoms_that_move_A": [["Cu", 1.84], ["Se", 1.71], ["Cu", 1.47], ["Cu", 1.23], ["Cu", 0.97], ["Cu", 0.86]], "Se_at_the_top": {"height_A": -0.84, "neighbours_A": {"Cu": [2.23, 2.24, 2.26, 2.45, 2.66], "Ru": [2.4, 2.52, 2.79]}, "next_atom_beyond_those_A": 2.95, "Voronoi_volume_A3": 11.9, "Bader_charge_e": -0.42}, "top_over_its_two_ends_eV": {"r²SCAN": [0.26, 0.43]}, "top_over_the_lowest_form_eV": {"r²SCAN": 1.12}}, {"hop": 2, "between_forms": ["one that isn't listed", "one that isn't listed"], "atoms_that_move_A": [["Se", 1.74], ["Cu", 1.68], ["Cu", 1.48], ["Cu", 1.43], ["Cu", 1.39], ["Cu", 0.92], ["Cu", 0.82]], "Se_at_the_top": {"height_A": -0.81, "neighbours_A": {"Cu": [2.25, 2.27, 2.41, 2.52, 2.57], "Ru": [2.45, 2.5, 2.71]}, "next_atom_beyond_those_A": 3.03, "Voronoi_volume_A3": 12.4, "Bader_charge_e": -0.44}, "top_over_the_lowest_form_eV": {"r²SCAN": 1.15}}], "lowest_route_along_[-101]": {"hops_in_a_repeat": 12, "repeat_A": {"[-101]": 8.85, "[1-21]": 2.19}, "highest_hop": 2, "migration_barrier_eV": {"r²SCAN": 1.15, "PBEsol": 1.15, "RPBE": 0.96}}, "lowest_route_along_[1-21]": {"hops_in_a_repeat": 12, "repeat_A": {"[-101]": 8.85, "[1-21]": 2.19}, "highest_hop": 2, "migration_barrier_eV": {"r²SCAN": 1.15, "PBEsol": 1.15, "RPBE": 0.96}}}], "result": {"in the perfect crystal": {"carried_in_r²SCAN_by": "Se in place of Cu, with one Cu vacancy", "activation_energy_eV": {"r²SCAN": 1.58, "PBEsol": 1.74, "RPBE": 1.39}}, "along [-101]": {"carried_in_r²SCAN_by": "Se in place of Cu, with one Cu vacancy", "activation_energy_eV": {"r²SCAN": 1.44, "PBEsol": 1.57, "RPBE": 1.27}}, "along [1-21]": {"carried_in_r²SCAN_by": "Se in place of Cu, with one Cu vacancy", "activation_energy_eV": {"r²SCAN": 1.44, "PBEsol": 1.57, "RPBE": 1.27}}, "segregation_energy_eV_negative_if_bound": {"r²SCAN": -0.42, "PBEsol": -0.43, "RPBE": -0.41}, "easiest_top_over_the_lowest_state_in_the_perfect_crystal_eV": {"r²SCAN": 1.01, "PBEsol": 1.13, "RPBE": 0.86}, "easiest_direction_less_the_perfect_crystal_eV": {"r²SCAN": -0.15, "PBEsol": -0.17, "RPBE": -0.12}, "agreement": "The methods agree on the sign. In r²SCAN, PBEsol and RPBE the activation energy is lower along the interface. They span 0.05 eV, or 29% of the largest.", "with_the_segregation_energy_counted": {"about": "That difference plus the segregation energy is the change in the activation energy of the flux of Se, while it's dilute and in equilibrium with the perfect crystal. A strongly bound one soon fills its sites, and then gains less.", "easiest_direction_less_the_perfect_crystal_eV": {"r²SCAN": -0.57, "PBEsol": -0.6, "RPBE": -0.53}, "agreement": "The methods agree on the sign. In r²SCAN, PBEsol and RPBE that flux has a lower activation energy along the interface. They span 0.07 eV, or 12% of the largest."}, "log10_rates": {"about": "The common logarithm of (kT/h) exp(−E/kT), per second, with that activation energy as E. The prefactor is assumed, and entropies and correlation are left out, so it may be off by a few powers of ten.", "at_100_C": {"easiest direction": {"r²SCAN": -6.6, "PBEsol": -8.3, "RPBE": -4.3, "spread": 4.0}, "perfect crystal": {"r²SCAN": -8.4, "PBEsol": -10.6, "RPBE": -5.9, "spread": 4.7}}, "at_400_C": {"easiest direction": {"r²SCAN": 2.4, "PBEsol": 1.4, "RPBE": 3.6, "spread": 2.2}, "perfect crystal": {"r²SCAN": 1.3, "PBEsol": 0.1, "RPBE": 2.7, "spread": 2.6}}}}, "structures": {"of": "Se in place of Cu, with one Cu vacancy, at the interface, relaxed in r²SCAN", "cell_A": [[-3.7923, 15.3264, 0.0], [-11.3769, -10.9474, 0.0], [0.0, 0.0, 23.3596]], "interface_at_z_A": 11.68, "symbols": "Ru Ru Ru Ru Ru Ru Ru Ru Ru Ru Ru Ru Ru Ru Ru Ru Ru Ru Ru Ru Ru Ru Ru Ru Ru Ru Ru Ru Ru Ru Ru Ru Ru Ru Ru Ru Cu Cu Cu Cu Cu Cu Cu Cu Cu Cu Cu Cu Cu Cu Cu Cu Cu Cu Cu Cu Cu Cu Cu Cu Cu Cu Cu Cu Cu Cu Cu Cu Cu Cu Cu Cu Cu Cu Cu Ru Ru Ru Ru Ru Ru Ru Ru Ru Ru Ru Ru Ru Ru Ru Ru Ru Ru Ru Ru Ru Ru Ru Ru Ru Ru Ru Ru Ru Ru Ru Ru Ru Ru Ru Ru Ru Ru Ru Ru Ru Ru Ru Ru Ru Ru Ru Ru Ru Ru Ru Ru Ru Ru Ru Ru Ru Ru Ru Ru Ru Ru Ru Ru Ru Ru Ru Ru Ru Ru Ru Ru Ru Ru Ru Ru Ru Ru Ru Ru Ru Ru Ru Ru Ru Ru Ru Ru Ru Ru Ru Ru Ru Ru Ru Ru Ru Ru Ru Ru Ru Ru Ru Ru Ru Ru Ru Ru Cu Cu Cu Cu Cu Cu Cu Cu Cu Cu Cu Cu Cu Cu Cu Cu Cu Cu Cu Cu Cu Cu Cu Cu Cu Cu Cu Cu Cu Cu Cu Cu Cu Cu Cu Cu Cu Cu Cu Cu Cu Cu Cu Cu Cu Cu Cu Cu Cu Cu Cu Cu Cu Cu Cu Cu Cu Cu Cu Cu Cu Cu Cu Cu Cu Cu Cu Cu Cu Cu Cu Cu Cu Cu Cu Cu Cu Cu Cu Cu Cu Cu Cu Cu Cu Cu Cu Cu Cu Cu Cu Cu Cu Cu Cu Cu Cu Cu Cu Cu Cu Cu Cu Cu Cu Cu Cu Cu Cu Cu Cu Cu Cu Cu Cu Cu Cu Cu Cu Cu Cu Cu Cu Cu Cu Cu Cu Cu Cu Cu Cu Cu Cu Cu Cu Cu Cu Cu Cu Cu Cu Cu Cu Cu Cu Cu Cu Cu Cu Cu Cu Cu Cu Cu Cu Cu Cu Cu Cu Cu Cu Cu Cu Cu Cu Cu Cu Cu Cu Cu Cu Cu Cu Cu Cu Cu Cu Cu Cu Cu Cu Cu Cu Cu Cu Cu Cu Cu Cu Cu Cu Cu Cu Cu Cu Cu Cu Cu Cu Cu Cu Cu Cu Cu Cu Cu Cu Cu Cu Cu Cu Cu Cu Cu Cu Cu Cu Cu Cu Cu Cu Cu Cu Cu Cu Cu Cu Cu Cu Cu Cu Cu Se", "lowest_form_A": [[-15.15, 4.38, 19.22], [-3.14, 3.22, 19.2], [-2.56, 0.69, 19.21], [-8.22, 4.76, 19.21], [-5.67, 4.04, 19.2], [-5.11, 1.44, 19.2], [-10.78, 5.44, 19.21], [-7.6, 2.21, 19.21], [-6.98, -0.37, 19.22], [-12.61, 3.62, 19.21], [-10.09, 2.89, 19.21], [-9.49, 0.32, 19.22], [-6.3, 6.56, 19.22], [5.71, 5.42, 19.2], [6.29, 2.88, 19.21], [0.62, 6.95, 19.21], [3.18, 6.23, 19.2], [3.74, 3.63, 19.2], [-1.93, 7.63, 19.21], [1.25, 4.4, 19.21], [1.86, 1.82, 19.22], [-3.76, 5.81, 19.21], [-1.25, 5.08, 19.21], [-0.64, 2.51, 19.22], [-12.62, 13.13, 19.22], [-0.62, 11.98, 19.2], [-0.04, 9.44, 19.21], [-5.7, 13.52, 19.21], [-3.14, 12.8, 19.2], [-2.58, 10.2, 19.2], [-8.25, 14.2, 19.21], [-5.07, 10.97, 19.21], [-4.46, 8.39, 19.22], [-10.09, 12.38, 19.21], [-7.57, 11.64, 19.21], [-6.96, 9.08, 19.22], [-2.05, 1.56, 21.5], [-12.31, 1.55, 21.6], [-13.63, 3.63, 21.5], [-8.44, -0.75, 21.44], [-9.72, 1.51, 21.48], [-11.02, 3.68, 21.46], [-5.84, -0.76, 21.48], [-7.1, 1.33, 21.5], [-8.45, 3.56, 21.46], [-3.31, -0.72, 21.46], [-4.51, 1.46, 21.6], [-5.96, 3.51, 21.6], [-7.22, 5.77, 21.48], [6.8, 3.75, 21.5], [-3.46, 3.74, 21.6], [-4.78, 5.82, 21.5], [0.41, 1.44, 21.44], [-0.87, 3.7, 21.48], [-2.17, 5.87, 21.46], [3.01, 1.43, 21.48], [1.75, 3.52, 21.5], [0.4, 5.75, 21.46], [5.54, 1.46, 21.46], [4.34, 3.64, 21.6], [2.89, 5.7, 21.6], [1.63, 7.96, 21.48], [0.48, 10.32, 21.5], [-9.78, 10.31, 21.6], [-11.1, 12.38, 21.5], [-5.91, 8.01, 21.44], [-7.19, 10.26, 21.48], [-8.49, 12.44, 21.46], [-3.31, 8.0, 21.48], [-4.57, 10.09, 21.5], [-5.92, 12.32, 21.46], [-0.78, 8.03, 21.46], [-1.98, 10.21, 21.6], [-3.43, 12.26, 21.6], [-4.69, 14.53, 21.48], [-1.04, 1.06, 12.81], [-4.24, 4.38, 12.84], [-3.56, 1.82, 12.83], [-9.22, 5.84, 12.84], [-6.71, 5.07, 12.83], [-6.11, 2.5, 12.83], [-5.45, 0.0, 12.83], [-8.6, 3.26, 12.78], [-8.02, 0.68, 12.82], [-7.37, -1.82, 12.82], [-11.2, 4.01, 12.76], [-10.58, 1.43, 12.84], [-6.32, 6.55, 14.95], [-3.17, 3.26, 14.96], [-2.53, 0.71, 14.94], [-8.2, 4.71, 14.92], [-5.68, 3.99, 14.96], [-5.06, 1.45, 14.97], [-10.75, 5.45, 14.9], [-7.58, 2.16, 14.94], [-6.95, -0.38, 14.95], [-12.65, 3.63, 14.94], [-10.11, 2.91, 14.9], [-9.49, 0.35, 14.94], [-1.06, 1.07, 17.1], [-4.21, 4.36, 17.12], [-3.59, 1.8, 17.12], [-9.28, 5.81, 17.08], [-6.75, 5.09, 17.1], [-6.12, 2.54, 17.12], [-5.48, -0.02, 17.1], [-8.65, 3.27, 17.07], [-8.02, 0.72, 17.1], [-13.69, 4.73, 17.1], [-11.16, 4.0, 17.07], [-10.54, 1.44, 17.1], [7.81, 3.25, 12.82], [4.61, 6.57, 12.83], [5.29, 4.01, 12.82], [-0.37, 8.02, 12.83], [2.12, 7.25, 12.83], [2.73, 4.69, 12.83], [3.39, 2.2, 12.81], [0.2, 5.42, 12.84], [0.82, 2.88, 12.81], [1.47, 0.37, 12.81], [-2.33, 6.23, 12.84], [-1.72, 3.64, 12.83], [2.53, 8.74, 14.94], [5.68, 5.45, 14.96], [6.31, 2.9, 14.94], [0.64, 6.91, 14.92], [3.16, 6.18, 14.96], [3.79, 3.64, 14.96], [-1.89, 7.66, 14.92], [1.26, 4.36, 14.94], [1.9, 1.81, 14.94], [-3.8, 5.82, 14.94], [-1.27, 5.09, 14.92], [-0.64, 2.53, 14.94], [7.79, 3.26, 17.1], [4.64, 6.55, 17.11], [5.26, 3.99, 17.11], [-0.43, 8.0, 17.08], [2.1, 7.28, 17.1], [2.73, 4.73, 17.11], [3.37, 2.17, 17.09], [0.2, 5.46, 17.08], [0.84, 2.9, 17.1], [-4.84, 6.92, 17.1], [-2.31, 6.19, 17.08], [-1.69, 3.63, 17.1], [1.49, 9.83, 12.81], [-1.72, 13.13, 12.83], [-1.04, 10.58, 12.84], [-6.7, 14.58, 12.84], [-4.21, 13.81, 12.83], [-3.59, 11.26, 12.83], [-2.93, 8.76, 12.82], [-6.13, 11.98, 12.84], [-5.5, 9.45, 12.81], [-4.84, 6.94, 12.82], [-8.66, 12.79, 12.84], [-8.04, 10.21, 12.83], [-3.79, 15.3, 14.94], [-0.64, 12.03, 14.96], [-0.0, 9.47, 14.94], [-5.68, 13.48, 14.92], [-3.16, 12.75, 14.96], [-2.53, 10.21, 14.96], [-8.22, 14.22, 14.93], [-5.06, 10.92, 14.94], [-4.42, 8.38, 14.94], [-10.12, 12.39, 14.94], [-7.6, 11.66, 14.92], [-6.96, 9.1, 14.94], [1.47, 9.83, 17.1], [-1.68, 13.12, 17.12], [-1.06, 10.56, 17.12], [-6.75, 14.57, 17.08], [-4.22, 13.85, 17.1], [-3.59, 11.3, 17.12], [-2.96, 8.74, 17.1], [-6.12, 12.03, 17.08], [-5.49, 9.48, 17.1], [-11.17, 13.48, 17.1], [-8.64, 12.75, 17.08], [-8.01, 10.2, 17.1], [-0.84, 0.7, 0.18], [-10.98, 0.73, 0.23], [-12.26, 2.95, 0.24], [-7.18, -1.46, 0.18], [-8.47, 0.7, 0.18], [-9.74, 2.91, 0.2], [-10.95, 5.11, 0.2], [-5.9, 0.71, 0.23], [-7.22, 2.86, 0.24], [-8.44, 5.06, 0.2], [-3.34, 0.7, 0.24], [-4.65, 2.9, 0.28], [-5.93, 5.07, 0.23], [-14.77, 4.36, 2.27], [-9.73, -0.03, 2.27], [-11.0, 2.17, 2.28], [-12.25, 4.38, 2.28], [-7.2, -0.01, 2.27], [-8.48, 2.16, 2.28], [-9.72, 4.36, 2.27], [-4.66, -0.02, 2.28], [-5.94, 2.17, 2.3], [-7.2, 4.35, 2.28], [-2.12, -0.04, 2.27], [-3.4, 2.16, 2.3], [-4.67, 4.37, 2.3], [-11.0, 3.63, 4.34], [-5.95, -0.74, 4.34], [-7.22, 1.44, 4.35], [-8.48, 3.62, 4.34], [-3.41, -0.76, 4.33], [-4.68, 1.44, 4.35], [-5.94, 3.63, 4.36], [-7.2, 5.81, 4.34], [-2.15, 1.42, 4.34], [-12.26, 1.44, 4.36], [-13.51, 3.63, 4.35], [-8.47, -0.76, 4.34], [-9.74, 1.43, 4.35], [-9.75, 2.89, 6.42], [-11.02, 5.09, 6.39], [-5.97, 0.71, 6.41], [-7.22, 2.9, 6.42], [-8.47, 5.09, 6.4], [-3.44, 0.69, 6.4], [-4.69, 2.89, 6.42], [-5.94, 5.09, 6.42], [-0.89, 0.69, 6.41], [-11.01, 0.69, 6.42], [-12.26, 2.89, 6.43], [-7.22, -1.48, 6.42], [-8.49, 0.69, 6.41], [-8.47, 2.15, 8.46], [-9.75, 4.4, 8.41], [-4.75, -0.02, 8.45], [-5.98, 2.18, 8.5], [-7.23, 4.37, 8.49], [-2.19, -0.03, 8.46], [-3.46, 2.13, 8.48], [-4.7, 4.33, 8.5], [-14.79, 4.36, 8.51], [-9.76, -0.08, 8.48], [-11.0, 2.14, 8.5], [-12.29, 4.36, 8.46], [-7.25, -0.03, 8.51], [-12.23, 1.36, 10.58], [-9.64, 1.24, 10.52], [-13.51, 3.57, 10.56], [-6.01, -0.89, 10.55], [-3.57, -0.77, 10.45], [-7.18, 1.45, 10.56], [-4.77, 1.41, 10.59], [-7.35, 5.88, 10.54], [-2.23, 1.44, 10.56], [-6.02, 3.68, 10.58], [-8.46, -0.83, 10.59], [8.01, 2.88, 0.18], [-2.13, 2.92, 0.22], [-3.41, 5.14, 0.24], [1.67, 0.73, 0.18], [0.38, 2.89, 0.18], [-0.89, 5.1, 0.19], [-2.11, 7.3, 0.19], [2.95, 2.9, 0.22], [1.63, 5.05, 0.23], [0.41, 7.25, 0.19], [5.51, 2.89, 0.24], [4.19, 5.09, 0.28], [2.92, 7.26, 0.22], [-5.92, 6.55, 2.27], [-0.88, 2.16, 2.26], [-2.15, 4.36, 2.28], [-3.4, 6.57, 2.27], [1.65, 2.17, 2.26], [0.36, 4.35, 2.26], [-0.88, 6.55, 2.26], [4.19, 2.17, 2.28], [2.91, 4.36, 2.29], [1.65, 6.54, 2.28], [6.73, 2.15, 2.28], [5.45, 4.35, 2.3], [4.18, 6.56, 2.3], [-2.16, 5.82, 4.33], [2.9, 1.44, 4.34], [1.62, 3.63, 4.33], [0.37, 5.81, 4.32], [5.44, 1.43, 4.34], [4.16, 3.63, 4.34], [2.9, 5.82, 4.34], [1.65, 8.0, 4.34], [6.7, 3.62, 4.34], [-3.42, 3.62, 4.35], [-4.68, 5.82, 4.35], [0.38, 1.43, 4.33], [-0.9, 3.62, 4.33], [-0.91, 5.07, 6.37], [-2.18, 7.28, 6.38], [2.87, 2.91, 6.39], [1.62, 5.09, 6.39], [0.36, 7.27, 6.38], [5.41, 2.89, 6.39], [4.16, 5.08, 6.41], [2.91, 7.27, 6.41], [7.96, 2.89, 6.41], [-2.17, 2.86, 6.4], [-3.43, 5.08, 6.41], [1.63, 0.72, 6.4], [0.35, 2.89, 6.4], [0.35, 4.36, 8.43], [-0.94, 6.53, 8.4], [4.08, 2.2, 8.42], [2.86, 4.39, 8.47], [1.63, 6.57, 8.44], [6.67, 2.19, 8.45], [5.4, 4.34, 8.48], [4.17, 6.53, 8.48], [-5.97, 6.54, 8.51], [-0.92, 2.13, 8.49], [-2.18, 4.29, 8.43], [-3.46, 6.52, 8.46], [1.59, 2.19, 8.49], [1.52, 8.08, 10.54], [-3.4, 3.54, 10.58], [-0.79, 3.62, 10.51], [-4.75, 5.72, 10.57], [2.79, 1.38, 10.52], [-2.17, 5.67, 10.44], [5.27, 1.64, 10.44], [1.64, 3.72, 10.55], [4.06, 3.7, 10.58], [0.35, 5.92, 10.42], [6.66, 3.68, 10.56], [2.86, 5.91, 10.57], [0.36, 1.43, 10.59], [1.68, 9.46, 0.18], [-8.45, 9.49, 0.22], [-9.73, 11.71, 0.23], [-4.65, 7.3, 0.18], [-5.94, 9.46, 0.18], [-7.21, 11.67, 0.19], [-8.43, 13.87, 0.19], [-3.37, 9.46, 0.22], [-4.69, 11.62, 0.23], [-5.91, 13.82, 0.19], [-0.81, 9.46, 0.24], [-2.12, 11.66, 0.28], [-3.4, 13.83, 0.22], [-12.24, 13.12, 2.26], [-7.2, 8.73, 2.26], [-8.47, 10.93, 2.28], [-9.72, 13.14, 2.27], [-4.68, 8.75, 2.26], [-5.95, 10.92, 2.27], [-7.2, 13.12, 2.26], [-2.13, 8.74, 2.28], [-3.41, 10.92, 2.3], [-4.66, 13.1, 2.28], [0.41, 8.72, 2.28], [-0.87, 10.92, 2.31], [-2.13, 13.12, 2.3], [-8.48, 12.39, 4.33], [-3.43, 8.02, 4.34], [-4.69, 10.2, 4.34], [-5.94, 12.38, 4.32], [-0.89, 8.01, 4.33], [-2.16, 10.2, 4.35], [-3.41, 12.39, 4.35], [-4.66, 14.57, 4.34], [0.38, 10.19, 4.35], [-9.74, 10.19, 4.35], [-11.0, 12.39, 4.34], [-5.94, 8.01, 4.33], [-7.22, 10.19, 4.33], [-7.22, 11.64, 6.38], [-8.49, 13.84, 6.38], [-3.45, 9.48, 6.41], [-4.69, 11.66, 6.4], [-5.95, 13.84, 6.38], [-0.91, 9.46, 6.41], [-2.16, 11.65, 6.42], [-3.4, 13.85, 6.41], [1.63, 9.44, 6.41], [-8.49, 9.44, 6.4], [-9.74, 11.65, 6.4], [-4.7, 7.28, 6.42], [-5.96, 9.46, 6.4], [-5.94, 10.94, 8.44], [-7.23, 13.11, 8.4], [-2.23, 8.74, 8.45], [-3.43, 10.95, 8.48], [-4.66, 13.15, 8.44], [0.32, 8.71, 8.46], [-0.92, 10.91, 8.49], [-2.13, 13.11, 8.5], [-12.28, 13.09, 8.5], [-7.22, 8.72, 8.48], [-8.47, 10.88, 8.44], [-9.76, 13.09, 8.46], [-4.72, 8.74, 8.5], [-4.78, 14.68, 10.54], [-9.69, 10.16, 10.57], [-7.07, 10.2, 10.52], [-11.0, 12.3, 10.56], [-3.53, 7.86, 10.55], [-8.41, 12.27, 10.44], [-1.09, 7.95, 10.46], [-4.64, 10.26, 10.55], [-2.24, 10.15, 10.59], [-5.9, 12.5, 10.43], [0.27, 10.14, 10.56], [-3.4, 12.46, 10.58], [-5.97, 7.99, 10.6], [-9.9, 3.6, 10.73]], "top_of_the_easiest_route_A": [[-15.15, 4.38, 19.22], [-3.14, 3.22, 19.2], [-2.56, 0.69, 19.21], [-8.22, 4.76, 19.21], [-5.67, 4.04, 19.2], [-5.11, 1.44, 19.2], [-10.78, 5.44, 19.21], [-7.6, 2.21, 19.21], [-6.98, -0.37, 19.22], [-12.61, 3.62, 19.21], [-10.09, 2.89, 19.21], [-9.49, 0.32, 19.22], [-6.3, 6.56, 19.22], [5.71, 5.42, 19.2], [6.29, 2.88, 19.21], [0.62, 6.95, 19.21], [3.18, 6.23, 19.2], [3.74, 3.63, 19.2], [-1.93, 7.63, 19.21], [1.25, 4.4, 19.21], [1.86, 1.82, 19.22], [-3.76, 5.81, 19.21], [-1.25, 5.08, 19.21], [-0.64, 2.51, 19.22], [-12.62, 13.13, 19.22], [-0.62, 11.98, 19.2], [-0.04, 9.44, 19.21], [-5.7, 13.52, 19.21], [-3.14, 12.8, 19.2], [-2.58, 10.2, 19.2], [-8.25, 14.2, 19.21], [-5.07, 10.97, 19.21], [-4.46, 8.39, 19.22], [-10.09, 12.38, 19.21], [-7.57, 11.64, 19.21], [-6.96, 9.08, 19.22], [-2.05, 1.56, 21.5], [-12.31, 1.55, 21.6], [-13.63, 3.63, 21.5], [-8.44, -0.75, 21.44], [-9.72, 1.51, 21.48], [-11.02, 3.68, 21.46], [-5.84, -0.76, 21.48], [-7.1, 1.33, 21.5], [-8.45, 3.56, 21.46], [-3.31, -0.72, 21.46], [-4.51, 1.46, 21.6], [-5.96, 3.51, 21.6], [-7.22, 5.77, 21.48], [6.8, 3.75, 21.5], [-3.46, 3.74, 21.6], [-4.78, 5.82, 21.5], [0.41, 1.44, 21.44], [-0.87, 3.7, 21.48], [-2.17, 5.87, 21.46], [3.01, 1.43, 21.48], [1.75, 3.52, 21.5], [0.4, 5.75, 21.46], [5.54, 1.46, 21.46], [4.34, 3.64, 21.6], [2.89, 5.7, 21.6], [1.63, 7.96, 21.48], [0.48, 10.32, 21.5], [-9.78, 10.31, 21.6], [-11.1, 12.38, 21.5], [-5.91, 8.01, 21.44], [-7.19, 10.26, 21.48], [-8.49, 12.44, 21.46], [-3.31, 8.0, 21.48], [-4.57, 10.09, 21.5], [-5.92, 12.32, 21.46], [-0.78, 8.03, 21.46], [-1.98, 10.21, 21.6], [-3.43, 12.26, 21.6], [-4.69, 14.53, 21.48], [-1.07, 1.13, 12.84], [-4.25, 4.38, 12.83], [-3.58, 1.84, 12.84], [-9.25, 5.85, 12.84], [-6.75, 5.06, 12.83], [-6.14, 2.51, 12.83], [-5.49, 0.02, 12.83], [-8.69, 3.26, 12.84], [-8.05, 0.7, 12.82], [-7.39, -1.82, 12.82], [-11.18, 4.06, 12.85], [-10.57, 1.48, 12.83], [-6.33, 6.55, 14.94], [-3.18, 3.28, 14.97], [-2.54, 0.73, 14.95], [-8.23, 4.73, 14.92], [-5.7, 4.0, 14.95], [-5.07, 1.46, 14.96], [-10.76, 5.48, 14.93], [-7.6, 2.18, 14.94], [-6.97, -0.37, 14.94], [-12.67, 3.64, 14.94], [-10.14, 2.91, 14.94], [-9.51, 0.36, 14.95], [-1.07, 1.08, 17.1], [-4.22, 4.37, 17.12], [-3.6, 1.8, 17.12], [-9.28, 5.82, 17.08], [-6.75, 5.1, 17.1], [-6.13, 2.55, 17.11], [-5.49, -0.02, 17.1], [-8.65, 3.28, 17.08], [-8.02, 0.72, 17.1], [-13.7, 4.73, 17.1], [-11.17, 4.0, 17.08], [-10.54, 1.45, 17.1], [7.82, 3.27, 12.82], [4.6, 6.56, 12.83], [5.28, 4.02, 12.83], [-0.4, 8.05, 12.84], [2.11, 7.26, 12.84], [2.71, 4.7, 12.83], [3.36, 2.21, 12.82], [0.16, 5.47, 12.85], [0.81, 2.92, 12.84], [1.45, 0.39, 12.79], [-2.36, 6.25, 12.82], [-1.73, 3.67, 12.82], [2.52, 8.74, 14.94], [5.67, 5.46, 14.96], [6.31, 2.92, 14.94], [0.62, 6.93, 14.92], [3.15, 6.19, 14.96], [3.78, 3.65, 14.96], [-1.91, 7.67, 14.92], [1.24, 4.37, 14.93], [1.88, 1.82, 14.94], [-3.81, 5.83, 14.94], [-1.29, 5.11, 14.93], [-0.65, 2.55, 14.97], [7.78, 3.26, 17.1], [4.63, 6.56, 17.12], [5.25, 3.99, 17.12], [-0.44, 8.01, 17.08], [2.09, 7.29, 17.1], [2.72, 4.74, 17.11], [3.36, 2.18, 17.1], [0.2, 5.47, 17.08], [0.83, 2.91, 17.1], [-4.85, 6.92, 17.1], [-2.32, 6.2, 17.08], [-1.69, 3.64, 17.1], [1.49, 9.84, 12.82], [-1.72, 13.13, 12.81], [-1.05, 10.59, 12.83], [-6.74, 14.62, 12.85], [-4.27, 13.84, 12.78], [-3.62, 11.28, 12.82], [-2.96, 8.78, 12.82], [-6.16, 12.01, 12.82], [-5.52, 9.47, 12.81], [-4.86, 6.94, 12.81], [-8.69, 12.81, 12.83], [-8.05, 10.22, 12.82], [-3.81, 15.32, 14.93], [-0.66, 12.03, 14.96], [-0.02, 9.49, 14.95], [-5.7, 13.49, 14.9], [-3.18, 12.77, 14.92], [-2.55, 10.22, 14.95], [-8.23, 14.23, 14.92], [-5.08, 10.94, 14.93], [-4.44, 8.39, 14.94], [-10.13, 12.39, 14.95], [-7.61, 11.67, 14.93], [-6.97, 9.11, 14.94], [1.46, 9.84, 17.1], [-1.69, 13.13, 17.11], [-1.07, 10.56, 17.12], [-6.76, 14.58, 17.08], [-4.23, 13.86, 17.1], [-3.6, 11.31, 17.11], [-2.96, 8.75, 17.09], [-6.13, 12.04, 17.07], [-5.49, 9.48, 17.1], [-11.17, 13.49, 17.1], [-8.64, 12.76, 17.08], [-8.01, 10.21, 17.1], [-0.81, 0.66, 0.18], [-10.95, 0.7, 0.22], [-12.22, 2.92, 0.23], [-7.14, -1.49, 0.18], [-8.43, 0.67, 0.18], [-9.7, 2.88, 0.19], [-10.92, 5.08, 0.19], [-5.86, 0.68, 0.23], [-7.18, 2.83, 0.24], [-8.4, 5.03, 0.19], [-3.31, 0.67, 0.23], [-4.62, 2.87, 0.28], [-5.89, 5.04, 0.22], [-14.71, 4.3, 2.25], [-9.66, -0.09, 2.26], [-10.93, 2.12, 2.27], [-12.18, 4.32, 2.26], [-7.14, -0.07, 2.27], [-8.41, 2.1, 2.27], [-9.65, 4.3, 2.26], [-4.6, -0.08, 2.29], [-5.87, 2.1, 2.31], [-7.12, 4.29, 2.28], [-2.06, -0.1, 2.27], [-3.34, 2.1, 2.3], [-4.6, 4.31, 2.31], [-10.9, 3.55, 4.32], [-5.85, -0.83, 4.35], [-7.12, 1.35, 4.35], [-8.37, 3.54, 4.32], [-3.32, -0.84, 4.34], [-4.59, 1.35, 4.37], [-5.84, 3.54, 4.36], [-7.09, 5.73, 4.33], [-2.06, 1.33, 4.35], [-12.16, 1.35, 4.33], [-13.42, 3.55, 4.31], [-8.38, -0.84, 4.34], [-9.65, 1.34, 4.33], [-9.61, 2.78, 6.37], [-10.86, 4.99, 6.36], [-5.85, 0.6, 6.43], [-7.1, 2.79, 6.41], [-8.34, 4.99, 6.37], [-3.3, 0.57, 6.43], [-4.57, 2.78, 6.43], [-5.8, 4.99, 6.4], [-0.78, 0.56, 6.39], [-10.89, 0.57, 6.4], [-12.13, 2.78, 6.38], [-7.09, -1.59, 6.43], [-8.37, 0.58, 6.42], [-8.33, 2.03, 8.46], [-9.57, 4.22, 8.39], [-4.6, -0.15, 8.47], [-5.84, 2.07, 8.49], [-7.03, 4.28, 8.43], [-1.99, -0.22, 8.56], [-3.32, 2.0, 8.49], [-4.51, 4.22, 8.49], [-14.62, 4.18, 8.33], [-9.62, -0.2, 8.49], [-10.83, 1.98, 8.44], [-12.06, 4.21, 8.41], [-7.1, -0.15, 8.51], [-7.12, 5.83, 10.5], [-12.02, 1.17, 10.58], [-9.49, 1.23, 10.55], [-5.9, -1.01, 10.57], [-10.63, 3.35, 10.5], [-3.46, -0.98, 10.46], [-7.06, 1.33, 10.56], [-4.69, 1.26, 10.59], [-8.19, 3.58, 10.44], [-2.3, 1.22, 10.6], [-5.77, 3.6, 10.57], [-8.38, -0.92, 10.59], [8.04, 2.86, 0.18], [-2.1, 2.89, 0.23], [-3.37, 5.11, 0.24], [1.7, 0.7, 0.18], [0.41, 2.86, 0.18], [-0.85, 5.07, 0.2], [-2.07, 7.26, 0.19], [2.98, 2.86, 0.22], [1.67, 5.02, 0.24], [0.44, 7.22, 0.19], [5.55, 2.86, 0.23], [4.23, 5.06, 0.28], [2.96, 7.23, 0.23], [-5.85, 6.49, 2.27], [-0.82, 2.09, 2.26], [-2.08, 4.3, 2.28], [-3.33, 6.51, 2.28], [1.71, 2.12, 2.26], [0.43, 4.28, 2.27], [-0.81, 6.48, 2.26], [4.26, 2.12, 2.27], [2.97, 4.29, 2.3], [1.72, 6.47, 2.28], [6.8, 2.1, 2.26], [5.52, 4.3, 2.3], [4.25, 6.5, 2.31], [-2.05, 5.72, 4.34], [3.01, 1.36, 4.32], [1.72, 3.53, 4.35], [0.47, 5.72, 4.33], [5.54, 1.36, 4.32], [4.26, 3.54, 4.35], [3.0, 5.73, 4.36], [1.75, 7.91, 4.33], [6.8, 3.53, 4.34], [-3.32, 3.53, 4.36], [-4.57, 5.74, 4.35], [0.47, 1.34, 4.33], [-0.8, 3.52, 4.34], [-0.77, 4.93, 6.39], [-2.03, 7.15, 6.39], [3.0, 2.79, 6.4], [1.74, 4.96, 6.41], [0.49, 7.14, 6.37], [5.54, 2.79, 6.39], [4.27, 4.97, 6.42], [3.03, 7.16, 6.4], [8.1, 2.79, 6.41], [-2.04, 2.74, 6.42], [-3.28, 4.96, 6.42], [1.79, 0.6, 6.37], [0.47, 2.74, 6.42], [0.49, 4.14, 8.48], [-0.74, 6.34, 8.41], [4.26, 2.04, 8.44], [3.0, 4.23, 8.5], [1.79, 6.42, 8.43], [6.82, 2.06, 8.43], [5.53, 4.22, 8.48], [4.31, 6.41, 8.49], [-5.77, 6.44, 8.49], [-0.77, 1.91, 8.53], [-2.0, 4.11, 8.48], [-3.24, 6.37, 8.5], [1.75, 2.01, 8.5], [1.68, 7.91, 10.48], [-3.27, 3.42, 10.6], [-0.61, 3.16, 10.6], [-4.51, 5.66, 10.57], [3.06, 1.2, 10.54], [-1.84, 5.4, 10.53], [5.52, 1.25, 10.41], [1.85, 3.44, 10.58], [4.25, 3.44, 10.56], [0.64, 5.62, 10.43], [6.74, 3.51, 10.54], [3.08, 5.75, 10.56], [-0.24, 0.2, 10.59], [1.72, 9.42, 0.18], [-8.42, 9.46, 0.23], [-9.69, 11.68, 0.24], [-4.61, 7.27, 0.18], [-5.9, 9.43, 0.18], [-7.18, 11.64, 0.2], [-8.39, 13.84, 0.2], [-3.34, 9.43, 0.22], [-4.66, 11.58, 0.23], [-5.88, 13.79, 0.19], [-0.78, 9.43, 0.23], [-2.09, 11.62, 0.27], [-3.37, 13.8, 0.22], [-12.18, 13.06, 2.27], [-7.13, 8.67, 2.26], [-8.4, 10.87, 2.29], [-9.65, 13.08, 2.28], [-4.61, 8.68, 2.26], [-5.88, 10.86, 2.27], [-7.13, 13.06, 2.27], [-2.06, 8.68, 2.27], [-3.35, 10.86, 2.28], [-4.6, 13.04, 2.27], [0.48, 8.66, 2.26], [-0.8, 10.86, 2.29], [-2.07, 13.06, 2.28], [-8.38, 12.3, 4.34], [-3.31, 7.92, 4.34], [-4.59, 10.1, 4.34], [-5.85, 12.29, 4.33], [-0.79, 7.91, 4.32], [-2.06, 10.1, 4.33], [-3.32, 12.28, 4.32], [-4.58, 14.48, 4.32], [0.48, 10.09, 4.33], [-9.64, 10.1, 4.36], [-10.9, 12.31, 4.35], [-5.84, 7.92, 4.34], [-7.12, 10.1, 4.34], [-7.1, 11.53, 6.39], [-8.37, 13.73, 6.4], [-3.31, 9.35, 6.41], [-4.57, 11.53, 6.38], [-5.83, 13.73, 6.39], [-0.78, 9.34, 6.39], [-2.03, 11.52, 6.38], [-3.27, 13.71, 6.34], [1.76, 9.34, 6.41], [-8.36, 9.34, 6.41], [-9.62, 11.54, 6.42], [-4.54, 7.17, 6.43], [-5.83, 9.35, 6.43], [-5.8, 10.82, 8.48], [-7.07, 12.96, 8.42], [-2.05, 8.58, 8.45], [-3.28, 10.8, 8.47], [-4.49, 12.99, 8.39], [0.47, 8.57, 8.43], [-0.78, 10.76, 8.47], [-1.97, 12.94, 8.4], [-12.13, 12.98, 8.49], [-7.08, 8.6, 8.5], [-8.33, 10.75, 8.46], [-9.6, 12.96, 8.48], [-4.54, 8.61, 8.51], [-9.57, 10.02, 10.59], [-6.94, 10.06, 10.56], [-10.86, 12.22, 10.57], [-3.31, 7.74, 10.56], [-8.23, 12.11, 10.5], [-0.86, 7.69, 10.44], [-4.48, 10.12, 10.56], [-2.07, 9.96, 10.56], [-5.64, 12.47, 10.45], [0.39, 9.95, 10.55], [-3.2, 12.29, 10.52], [-5.81, 7.91, 10.59], [-13.3, 3.46, 10.62]]}, "run_times": ["search for forms and paths on the learned potential PET-MAD, 7 runs (107 to 417 atoms): 2 to 1,559 s each on 8 vCPUs (AMD EPYC, Intel Xeon).", "search for forms and paths on the learned potential PET-MAD, 2 runs (416 to 418 atoms): 4,809 to 9,337 s each on 60 vCPUs (AMD EPYC).", "force constants on the learned potential PET-MAD, from which DFT's optimiser starts, 25 runs (416 to 418 atoms): 68 to 249 s each on 32 vCPUs (AMD EPYC, Intel Xeon).", "r²SCAN relaxations of forms, paths and saddles in the DFT code, 34 runs (416 to 418 atoms): 20 to 371 s each on one H100.", "search for forms and paths on the learned potential PET-MAD, 18 runs (416 to 418 atoms): 2 to 1,901 s each on 32 vCPUs (AMD EPYC, Intel Xeon).", "r²SCAN single point, with a search for lower electronic states, in the DFT code, 23 runs (107 to 418 atoms): 37 to 334 s each on one H100.", "PBEsol stresses of the perfect crystal, for its lattice, in the DFT code (1 atoms): 4 s on 16 vCPUs (AMD EPYC).", "PBEsol single point, with a search for lower electronic states, in the DFT code, 9 runs (416 to 418 atoms): 66 to 94 s each on one H100.", "RPBE stresses of the perfect crystal, for its lattice, in the DFT code (1 atoms): 5 s on 16 vCPUs (AMD EPYC).", "RPBE single point, with a search for lower electronic states, in the DFT code, 9 runs (416 to 418 atoms): 85 to 99 s each on one H100.", "r²SCAN relaxations of forms, paths and saddles in the DFT code, 4 runs (107 to 108 atoms): 208 to 390 s each on 8 vCPUs (AMD EPYC 9755).", "PBEsol single point, with a search for lower electronic states, in the DFT code, 4 runs (107 to 108 atoms): 311 to 662 s each on 8 vCPUs (AMD EPYC, AMD EPYC 9755).", "RPBE single point, with a search for lower electronic states, in the DFT code, 4 runs (107 to 108 atoms): 339 to 1,327 s each on 8 vCPUs (AMD EPYC, AMD EPYC 9755).", "r²SCAN single point, with a search for lower electronic states, in the DFT code (108 atoms): 371 s on 16 vCPUs (AMD EPYC)."]}